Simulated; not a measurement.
{"formula": "Sr(PF6)2", "space_group": "P-4m2", "property": "lattice thermal conductivity", "of": {"temperature_K": 600}, "method": {"name": "the phonons' Boltzmann equation with three-phonon, four-phonon and isotope scattering, and wave-like tunnelling between branches, on forces from r²SCAN+rVV10", "program": "The DFT code, phono3py 4.13 and FourPhonon 1.3, with our own scripts for the force constants", "known_error": "In our tests near 300 K, some in PBEsol, crystals that were too anharmonic for this method or had imaginary modes came out at 0.3 to 4 times the measured value."}, "notes": ["The crystal is taken as perfectly ordered, and any mixing of its elements on one kind of site, as in a solid solution, would usually lower the conductivity, and greatly if their masses differ widely.", "An element's sites are numbered in the order in which the structure lists them.", "Wavevectors q are in the reciprocal axes of the conventional cell.", "The remaining notes are on the crystal's structure and ground state.", "The gap of a halide in r²SCAN+rVV10 is typically 25 to 35% too narrow, by our tests."], "caution": "Some of these results are doubtful; see the notes after them.", "values": {"conductivity_W_per_m_K": null}, "structure": {"cell": {"a": 5.287, "c": 7.304}, "sites": [["Sr", "1a", 0, 0, 0], ["P", "2g", 0, 0.5, 0.2646], ["F", "2g", 0, 0.5, 0.0315], ["F", "2g", 0, 0.5, 0.4773], ["F", "8l", 0.2143, 0.2824, 0.2514]], "relaxed_in": "r²SCAN+rVV10", "starting_structure": "a calculated one, made by putting other elements into a structure from the Materials Project or the Crystallography Open Database and relaxing it with the learned potential PET-OMat"}, "ground_state": {"method": "r²SCAN+rVV10", "program": "dft", "energy_above_hull_meV_per_atom": 3, "magnetic_order": "none"}, "notes_on_the_results": {"notes": ["The conductivity isn't settled, since at 600 K the calculated widths of its phonons are on average 44.6% of their frequencies, counting none as over 100%, and we trust this perturbation theory only up to 8%. Without four-phonon scattering, whose calculated rates are unsure once they are so high, the mean width would be 13.1%. The fitted force constants give no imaginary phonon.", "Much of the heat would pass by tunnelling between modes, which this method overestimates in a crystal of weakly bound layers, chains or molecules. The solution itself came to 2.08 W/(m K), as a mean over directions. That and the figures below may be far off, and count as no values. In our tests, crystals that were too anharmonic mostly came out at 0.4 to 0.9 times their measured conductivities, but CuI at 4 times. The force constants were fitted to the forces in 92 randomly displaced supercells, with Born charges found by perturbation theory with r²SCAN.", "By direction, the solution came to 2.12 W/(m K) in the plane of a and b, and 2.02 along c. The lowest isn't settled, since much of it is tunnelling between modes, which this method overestimates across weakly bound layers or chains.", "The heat capacity is 2.74 MJ/(m³ K). In displacements as large as classical thermal motion's, the cubic forces are 18% of the harmonic ones. The strongest bonds set that figure, which says little of a loosely held atom. Over all the modes, most of which carry little heat, the phonons' widths are on average 44.6% of their frequencies, and would be 13.1% without four-phonon scattering. Four-phonon collisions make 77% of the scattering of those that carry the heat.", "Half of the heat is carried by phonons below 121 cm⁻¹, and nine tenths below 874, in a spectrum that reaches 967 and whose widest gap runs from 333 to 456. Half is carried by free paths of over 0.09 nm, in modes that hold 6.6% of the heat capacity. Half is carried by phonons that are faster than 1.1 km/s, and half by those that live longer than 0.10 ps. These medians follow whichever modes still carry the heat, so more scattering can raise them.", "By frequency, in steps of 100 cm⁻¹ from zero, the shares of the heat are 42, 13, 0, 1, 2, 17, 0, 0, 16 and 8%. By branch, counted from the lowest at each wavevector, the first 6 carry 19, 9, 5, 4, 2 and 1%, and the other 39 together 61%.", "These are the 8 modes with the largest shares of the heat on this mesh of 567 wavevectors, each with its number of equivalent wavevectors, its frequency, speed and lifetime, and their joint share: branch 2 at q = (1/9, 0, 0), ×4, 13 cm⁻¹, 1.8 km/s, 0.89 ps, 4.1%; branch 1 at q = (1/9, 0, 0), ×4, 6 cm⁻¹, 0.88 km/s, 2.4 ps, 2.5%; branch 1 at q = (1/9, 1/9, 1/7), ×8, 13 cm⁻¹, 1.5 km/s, 0.53 ps, 2.5%; branch 1 at q = (1/9, 0, 1/7), ×8, 11 cm⁻¹, 1.1 km/s, 0.85 ps, 2.5%; branch 1 at q = (1/9, 1/9, 2/7), ×8, 17 cm⁻¹, 1.2 km/s, 0.68 ps, 1.8%; branch 1 at q = (2/9, 1/9, 2/7), ×16, 20 cm⁻¹, 0.95 km/s, 0.35 ps, 1.0%; branch 1 at q = (1/9, 1/9, 3/7), ×8, 25 cm⁻¹, 1.3 km/s, 0.36 ps, 1.0%; branch 2 at q = (1/9, 1/9, 0), ×4, 18 cm⁻¹, 1.8 km/s, 0.22 ps, 0.8%. The modes nearest Γ also stand for the longer waves that the mesh misses, so their shares, and those of the lowest frequencies, depend on the mesh. The four-phonon rates are sampled at random, so the lifetime and share of a mode that is scattered mostly that way can be far off.", "It would be 12% higher without four-phonon scattering, the same with one isotope of each element, and the same by relaxation times. Tunnelling between modes gives 99% of it, or 2.1 W/(m K), which is left out of the shares of the heat above. In grains of 100 nm, whose walls scatter every phonon, it is 2.08 W/(m K), or 100% as much. That includes 2.1 W/(m K) of tunnelling, which was calculated again with the walls' scattering added to the modes' widths. Of the heat in those grains, tunnelling aside, half is carried below 122 cm⁻¹ and nine tenths below 874, and the lowest three branches carry 32%. Tunnelling isn't calculated again for the mean values without four-phonon scattering and with one isotope of each element, but is held at 2.1 W/(m K).", "By the fitted force constants, the lowest optical mode at Γ is 22 cm⁻¹, with 88% of its kinetic energy on F (47% on F3 and 36% on F2); and the lowest mode of the waves that double the cell, at M, is 14 cm⁻¹, with 97% of its kinetic energy on F (49% on F3 and 36% on F2). Under 40 cm⁻¹ the fit can be off by tens of cm⁻¹, and can hide a weak instability. A mode can be low because its atoms are heavy, so these shares needn't show which atom is held most loosely.", "At 600 K its phonons are strongly damped. Heat then also shifts their frequencies, which is left out, and can change the value by a third or more. The widths and the four-phonon share may be too high, and the conductivity too low, since the crystal has stiff bonds, with phonons up to 967 cm⁻¹, and where such bonds swing, as in a molecular ion, this method can overstate four-phonon scattering.", "Its harmonic spectrum, by frozen waves, leaves it unsettled whether any mode is imaginary. The lowest came out at 16i cm⁻¹ at M."]}, "run_times": {"this_property": ["Drawing of randomly displaced supercells: 2 s on 4 vCPUs (Intel Xeon).", "r²SCAN+rVV10 single point, 90 runs: from 5 s (45 atoms, 2×2×2 k-mesh) to 16 s (75 atoms, 6 k-points) on 16 vCPUs, summing to 14 min.", "r²SCAN+rVV10 single point, 6 runs: from 11 s (45 atoms, 6 k-points) to 22 s (75 atoms, 2 k-points) on 4 vCPUs (AMD EPYC), summing to 1.7 min.", "r²SCAN DFPT permittivity and Born charges with their ground state (15 atoms, 54 k-points, further k-points of its own for the field's response): 12 s on 16 vCPUs (AMD EPYC).", "phono3py and FourPhonon, phonon Boltzmann transport with three-phonon scattering and randomly sampled four-phonon processes, after a fit of force constants to given forces (15 atoms, 567 three-phonon q-points): 3.3 min on 16 vCPUs (AMD EPYC).", "Together these used 4.9 vCPU-hours."]}}